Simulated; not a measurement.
{"series": "Fluorite oxides with 6 Ga on cation sites and 3 anion vacancies, in a cell of 32 formula units, stress-free", "what_changes": "the host", "about": "These values are gathered from the members' own records, and the series may have further members that aren't given here. A pair of members is compared in the methods that have both. The methods disagree on it if two put it in opposite orders, each by more than any stated margin, and it's otherwise too close to tell if one is within that margin. Signs are counted likewise. A percentage is null where the mean size is within the margin. Agreement between methods doesn't show that they're right.", "quantities": [{"quantity": "the monoclinic (P2₁/c) phase's energy over the polar phase's, in meV per formula unit", "methods_and_checks": ["DFT, from structures that the learned potential PET-MAD proposed. Each semilocal functional has its own relaxations, and any other method is a single point on those of r²SCAN+rVV10. The nearest checks against measurements follow, for r²SCAN+rVV10. The tetragonal phase's energy over the monoclinic's at 0 K, against the heats of that change in hot HfO2 and ZrO2: 28% too high on 2 values (mark 30%); the change is 98% off. This missed our marks. Whether the dopants with which one lab found a high remanent polarisation (Y, La, Sr, Ba, Nd, Sm and Er) favour polar over monoclinic HfO2, at 6.25%, more than those with a low one (Al, Ga, In, Mg, Co and Ni): 42 of 42 pairs go the right way. This met our marks. The order within either group wasn't tested. Which way HfO2's phases move with more Y, Sr, Ba, Mg or Ce, against experiment: 5 of 6 go the right way. This met our marks. The wrong one is Mg's."], "members": [{"member": "Hf0.5Zr0.5O2", "r²SCAN": -77.8, "PBEsol": -76.7, "LDA": -67.4, "HSE06": -89.2}, {"member": "HfO2", "r²SCAN": -80.2, "PBEsol": -78.3, "LDA": -70.1, "HSE06": -91.4}]}, {"quantity": "the tetragonal (P4₂/nmc) phase's energy over the polar phase's, in meV per formula unit", "methods_and_checks": ["DFT, from structures that the learned potential PET-MAD proposed. Each semilocal functional has its own relaxations, and any other method is a single point on those of r²SCAN+rVV10. The nearest checks against measurements follow, for r²SCAN+rVV10. The tetragonal phase's energy over the monoclinic's at 0 K, against the heats of that change in hot HfO2 and ZrO2: 28% too high on 2 values (mark 30%); the change is 98% off. This missed our marks. Whether the dopants with which one lab found a high remanent polarisation (Y, La, Sr, Ba, Nd, Sm and Er) favour polar over monoclinic HfO2, at 6.25%, more than those with a low one (Al, Ga, In, Mg, Co and Ni): 42 of 42 pairs go the right way. This met our marks. The order within either group wasn't tested. Which way HfO2's phases move with more Y, Sr, Ba, Mg or Ce, against experiment: 5 of 6 go the right way. This met our marks. The wrong one is Mg's."], "members": [{"member": "Hf0.5Zr0.5O2", "note": "Its own record lists a doubt. The cell that is listed as tetragonal is so only on average. It has distorted with the cell's own period, and only 62% of the Hf and Zr that could have eight bonds keep them. An undistorted tetragonal phase would lie higher.", "r²SCAN": -56.4, "PBEsol": -55.2, "LDA": -62.3, "HSE06": -59.7}, {"member": "HfO2", "note": "Its own record lists a doubt. The cell that is listed as tetragonal is so only on average. It has distorted with the cell's own period, and only 68% of the Hf and Zr that could have eight bonds keep them. An undistorted tetragonal phase would lie higher.", "r²SCAN": -45.3, "PBEsol": -45.6, "LDA": -51.3, "HSE06": -50.3}]}, {"quantity": "the polar phase's gap, in eV", "methods_and_checks": ["DFT, from structures that the learned potential PET-MAD proposed. Each semilocal functional has its own relaxations, and any other method is a single point on those of r²SCAN+rVV10. The gap counts a defect's level. The nearest checks against measurements follow. The HSE06 gap, against a film of Hf0.5Zr0.5O2: 6% too high on 1 value (mark 10%). This met our marks."], "members": [{"member": "Hf0.5Zr0.5O2", "r²SCAN+rVV10": 4.18, "r²SCAN": 4.23, "PBEsol": 3.65, "LDA": 3.67, "HSE06": 5.33}, {"member": "HfO2", "r²SCAN+rVV10": 4.2, "r²SCAN": 4.26, "PBEsol": 3.64, "LDA": 3.69, "HSE06": 5.36}], "agreement": {"margin": 0.03, "all methods": {"on_each_member's_sign": {"agree": 2, "disagree": 0}, "on_each_pair's_order": {"agree": 0, "disagree": 0, "too_close_to_tell": 1}}, "r²SCAN against r²SCAN+rVV10": {"on_each_member's_sign": {"agree": 2, "disagree": 0}, "on_each_pair's_order": {"agree": 0, "disagree": 0, "too_close_to_tell": 1}, "mean_difference": 0.055, "mean_absolute_difference_as_percent_of_the_mean_size": 1.3, "mean_absolute_difference_in_changes_between_members_as_percent_of_their_mean_size": null}, "PBEsol against r²SCAN+rVV10": {"on_each_member's_sign": {"agree": 2, "disagree": 0}, "on_each_pair's_order": {"agree": 0, "disagree": 0, "too_close_to_tell": 1}, "mean_difference": -0.545, "mean_absolute_difference_as_percent_of_the_mean_size": 13.0, "mean_absolute_difference_in_changes_between_members_as_percent_of_their_mean_size": null}, "LDA against r²SCAN+rVV10": {"on_each_member's_sign": {"agree": 2, "disagree": 0}, "on_each_pair's_order": {"agree": 0, "disagree": 0, "too_close_to_tell": 1}, "mean_difference": -0.51, "mean_absolute_difference_as_percent_of_the_mean_size": 12.2, "mean_absolute_difference_in_changes_between_members_as_percent_of_their_mean_size": null}, "HSE06 against r²SCAN+rVV10": {"on_each_member's_sign": {"agree": 2, "disagree": 0}, "on_each_pair's_order": {"agree": 0, "disagree": 0, "too_close_to_tell": 1}, "mean_difference": 1.16, "mean_absolute_difference_as_percent_of_the_mean_size": 27.6, "mean_absolute_difference_in_changes_between_members_as_percent_of_their_mean_size": null}}}, {"quantity": "the barrier to uniform reversal across the cation planes, in meV per formula unit", "methods_and_checks": ["DFT, from structures that the learned potential PET-MAD proposed. Each semilocal functional has its own relaxations, and any other method is a single point on those of r²SCAN+rVV10. A barrier is its top over the starting state, so it leaves out the larger climb from any lower structure on the way. Barriers have no measured values. The nearest checks against measurements follow, for r²SCAN+rVV10. The steepest slope of a uniform reversal's energy against its polarisation, on the route where it's least, against the coercive fields along c of (111) HfO2 films with Ce, Y or Zr: 7.7 times as large on 5 values (mark 50%). This missed our marks. Films switch by nuclei and moving walls."], "members": [{"member": "Hf0.5Zr0.5O2", "r²SCAN+rVV10": 155.0, "r²SCAN": 170.9, "PBEsol": 151.2, "LDA": 144.6, "HSE06": 186.2}, {"member": "HfO2", "r²SCAN+rVV10": 169.2, "r²SCAN": 186.0, "PBEsol": 164.4, "LDA": 155.8, "HSE06": 200.8}], "agreement": {"margin": 2.0, "all methods": {"on_each_member's_sign": {"agree": 2, "disagree": 0}, "on_each_pair's_order": {"agree": 1, "disagree": 0}}, "r²SCAN against r²SCAN+rVV10": {"on_each_member's_sign": {"agree": 2, "disagree": 0}, "on_each_pair's_order": {"agree": 1, "disagree": 0}, "mean_difference": 16.4, "mean_absolute_difference_as_percent_of_the_mean_size": 10.1, "mean_absolute_difference_in_changes_between_members_as_percent_of_their_mean_size": 6.3}, "PBEsol against r²SCAN+rVV10": {"on_each_member's_sign": {"agree": 2, "disagree": 0}, "on_each_pair's_order": {"agree": 1, "disagree": 0}, "mean_difference": -4.3, "mean_absolute_difference_as_percent_of_the_mean_size": 2.7, "mean_absolute_difference_in_changes_between_members_as_percent_of_their_mean_size": 7.0}, "LDA against r²SCAN+rVV10": {"on_each_member's_sign": {"agree": 2, "disagree": 0}, "on_each_pair's_order": {"agree": 1, "disagree": 0}, "mean_difference": -11.9, "mean_absolute_difference_as_percent_of_the_mean_size": 7.3, "mean_absolute_difference_in_changes_between_members_as_percent_of_their_mean_size": 21.1}, "HSE06 against r²SCAN+rVV10": {"on_each_member's_sign": {"agree": 2, "disagree": 0}, "on_each_pair's_order": {"agree": 1, "disagree": 0}, "mean_difference": 31.4, "mean_absolute_difference_as_percent_of_the_mean_size": 19.4, "mean_absolute_difference_in_changes_between_members_as_percent_of_their_mean_size": 2.8}}}, {"quantity": "the barrier on the lowest free path found, in meV per formula unit", "methods_and_checks": ["DFT, from structures that the learned potential PET-MAD proposed. Each semilocal functional has its own relaxations, and any other method is a single point on those of r²SCAN+rVV10. A barrier is its top over the starting state, so it leaves out the larger climb from any lower structure on the way. On a free path the rows of atoms needn't reverse in step, so its barrier depends on the cell's size. The main method is r²SCAN+rVV10. The other methods have only the saddle that is highest in the main one. Barriers have no measured values. The nearest checks against measurements follow, for r²SCAN+rVV10. The steepest slope of a uniform reversal's energy against its polarisation, on the route where it's least, against the coercive fields along c of (111) HfO2 films with Ce, Y or Zr: 7.7 times as large on 5 values (mark 50%). This missed our marks. Films switch by nuclei and moving walls."], "members": [{"member": "Hf0.5Zr0.5O2", "note": "Not every route had a reversed state to search towards.", "r²SCAN+rVV10": 76.5, "r²SCAN": 80.9, "PBEsol": 74.7, "LDA": 74.0, "HSE06": 87.0}, {"member": "HfO2", "note": "Not every route had a reversed state to search towards.", "r²SCAN+rVV10": 72.8, "r²SCAN": 80.0, "PBEsol": 71.0, "LDA": 68.3, "HSE06": 87.1}], "agreement": {"margin": 2.0, "all methods": {"on_each_member's_sign": {"agree": 2, "disagree": 0}, "on_each_pair's_order": {"agree": 0, "disagree": 0, "too_close_to_tell": 1}}, "r²SCAN against r²SCAN+rVV10": {"on_each_member's_sign": {"agree": 2, "disagree": 0}, "on_each_pair's_order": {"agree": 0, "disagree": 0, "too_close_to_tell": 1}, "mean_difference": 5.8, "mean_absolute_difference_as_percent_of_the_mean_size": 7.8, "mean_absolute_difference_in_changes_between_members_as_percent_of_their_mean_size": 75.7}, "PBEsol against r²SCAN+rVV10": {"on_each_member's_sign": {"agree": 2, "disagree": 0}, "on_each_pair's_order": {"agree": 1, "disagree": 0}, "mean_difference": -1.8, "mean_absolute_difference_as_percent_of_the_mean_size": 2.4, "mean_absolute_difference_in_changes_between_members_as_percent_of_their_mean_size": 0.0}, "LDA against r²SCAN+rVV10": {"on_each_member's_sign": {"agree": 2, "disagree": 0}, "on_each_pair's_order": {"agree": 1, "disagree": 0}, "mean_difference": -3.5, "mean_absolute_difference_as_percent_of_the_mean_size": 4.7, "mean_absolute_difference_in_changes_between_members_as_percent_of_their_mean_size": 54.1}, "HSE06 against r²SCAN+rVV10": {"on_each_member's_sign": {"agree": 2, "disagree": 0}, "on_each_pair's_order": {"agree": 0, "disagree": 0, "too_close_to_tell": 1}, "mean_difference": 12.4, "mean_absolute_difference_as_percent_of_the_mean_size": 16.6, "mean_absolute_difference_in_changes_between_members_as_percent_of_their_mean_size": 102.7}}}, {"quantity": "the polarisation that reverses across the cation planes, in μC/cm²", "methods_and_checks": ["DFT, from structures that the learned potential PET-MAD proposed. Each semilocal functional has its own relaxations, and any other method is a single point on those of r²SCAN+rVV10. The nearest checks against measurements follow, for r²SCAN+rVV10. The polarisation by the tetragonal route, against spontaneous ones inferred from Y-doped HfO2 films: 12% off on 3 values (mark 20%). This met our marks. That polarisation, against √3 times the remanent one of (111) HfO2 films with Ce, Y or Zr: 2.1 times as large on 5 values (mark 20%); the changes are 46% off; 2 of 2 go the right way. This missed our marks. A remanent value counts only the part of a film that is polar and switches."], "members": [{"member": "Hf0.5Zr0.5O2", "r²SCAN+rVV10": 84.6, "r²SCAN": 85.9, "PBEsol": 84.8, "LDA": 85.7}, {"member": "HfO2", "r²SCAN+rVV10": 83.2, "r²SCAN": 84.8, "PBEsol": 83.0, "LDA": 82.7}], "agreement": {"margin": 0.3, "all methods": {"on_each_member's_sign": {"agree": 2, "disagree": 0}, "on_each_pair's_order": {"agree": 1, "disagree": 0}}, "r²SCAN against r²SCAN+rVV10": {"on_each_member's_sign": {"agree": 2, "disagree": 0}, "on_each_pair's_order": {"agree": 1, "disagree": 0}, "mean_difference": 1.45, "mean_absolute_difference_as_percent_of_the_mean_size": 1.7, "mean_absolute_difference_in_changes_between_members_as_percent_of_their_mean_size": 21.4}, "PBEsol against r²SCAN+rVV10": {"on_each_member's_sign": {"agree": 2, "disagree": 0}, "on_each_pair's_order": {"agree": 1, "disagree": 0}, "mean_difference": 0.0, "mean_absolute_difference_as_percent_of_the_mean_size": 0.2, "mean_absolute_difference_in_changes_between_members_as_percent_of_their_mean_size": 28.6}, "LDA against r²SCAN+rVV10": {"on_each_member's_sign": {"agree": 2, "disagree": 0}, "on_each_pair's_order": {"agree": 1, "disagree": 0}, "mean_difference": 0.3, "mean_absolute_difference_as_percent_of_the_mean_size": 1.0, "mean_absolute_difference_in_changes_between_members_as_percent_of_their_mean_size": 114.3}}}]}